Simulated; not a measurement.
{"formula": "Nb3S4", "space_group": "P6_3/m", "property": "core-level shift in X-ray photoemission", "of": {"line": "Nb 3d", "reference": "niobium, in space group 229"}, "method": {"name": "r²SCAN without spin–orbit coupling, with a core electron lifted to the Fermi level on one atom in a supercell of 42 atoms, and the valence electrons relaxed (ΔSCF). Our own script subtracts the reference crystal's result", "program": "VASP 6.6.1", "known_error": "In our tests on 43 lines of metals it missed the measured shifts by 0.3 eV on average, and Pd's and Pt's in intermetallics were about 0.6 too high."}, "notes": ["A positive shift is a higher binding energy than the reference's. The initial-state part is from the level's depth in the ground state, and the screening part is positive where the hole is screened less well than in the reference. Satellites, vibrations and surfaces are left out.", "The level's depth is from the crystal's own cell, and the screening part from two runs of the supercell with the same settings, with the hole and without. There the hole's atom is a species of its own, and the others may have softer PAW files.", "The reference was calculated at its measured structure."], "values": {"binding_energy_from_the_fermi_level_eV": 203.37, "binding_energy_shift_eV": 1.07, "initial_state_part_eV": 1.11, "screening_part_eV": -0.04, "counted_from": "the Fermi level", "reference_counted_from": "the Fermi level"}, "structure": {"cell": {"a": 9.647, "c": 3.385}, "sites": [["Nb", "6h", 0.4851, 0.1117, 0.25], ["S", "2c", "1/3", "2/3", 0.25], ["S", "6h", 0.3461, 0.2881, 0.25]], "relaxed_in": "r²SCAN", "starting_structure": "a calculated one from the Materials Project"}, "ground_state": {"method": "r²SCAN", "program": "our DFT code", "energy_above_hull_meV_per_atom": 0, "magnetic_order": "none"}, "run_times": {"this_property": ["VASP, r²SCAN ground state with its core levels, 2 runs: 19 s (1 atom, 23×23×23 k-mesh) and 2.5 min (14 atoms, 375 k-points) on 16 vCPUs.", "VASP, r²SCAN ΔSCF core-level binding energy from a ground state and a core-hole run, 2 runs: 7.2 min (27 atoms, 4×4×4 k-mesh) and 38 min (42 atoms, 48 k-points) on 16 vCPUs (AMD EPYC).", "Together these used 13 vCPU-hours.", "Its runs, timed or not, include those on its reference."]}}